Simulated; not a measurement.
{"formula": "Na3Sr3Bi2Sb", "space_group": "P-62m", "property": "Mössbauer parameters", "of": {"nucleus": "121Sb"}, "method": {"name": "r²SCAN+rVV10", "program": "dft", "known_error": "In our tests its isomer shifts missed 16 measured ones by 0.5 mm/s on average, and its quadrupole couplings missed 83 measured ones of various elements, three of them Sb's, by 10% in the median."}, "notes": ["The parameters are for atoms at rest. Velocities are for the γ ray of 37.13 keV. The coupling is eQVzz, for the ground level's tabulated quadrupole moment Q of −543 mb (Stone, IAEA, INDC(NDS)-0833, 2021).", "The isomer shift is against InSb, from the density at the nucleus by a straight line that is fitted to the measured shifts of 16 sites. In our tests that line put InSb itself at +0.47 mm/s, and not at zero. How well it ranks similar crystals hasn't been tested.", "Spin–orbit coupling is left out, which can move the gradients at and beside Bi and Sb. In our tests it moved some heavy elements' by next to nothing, and Bi's in Bi₂Se₃ by over half.", "The remaining notes are on the crystal's structure and ground state.", "The ground state's two gaps alone don't show whether spin–orbit coupling has inverted the bands.", "Without spin–orbit coupling, the gap in r²SCAN+rVV10 of a compound of Pb, Bi or Po can be far wider than the real one, as it is in PbTe and Bi₂Te₃.", "With spin–orbit coupling a gap in r²SCAN+rVV10 is usually too narrow, unless the bands are inverted, so it needn't be nearer the real one than the gap without."], "values": {"sites": {"Sb": {"isomer_shift_mm_per_s": 1.34, "quadrupole_coupling_mm_per_s": 3.05, "Vzz_1e21_V_per_m2": -6.96, "asymmetry": 0, "Vzz_axis": "along c"}}}, "structure": {"cell": {"a": 8.302, "c": 4.904}, "sites": [["Na", "3f", 0.2383, 0, 0], ["Sr", "3g", 0.5854, 0, 0.5], ["Bi", "2c", "1/3", "2/3", 0], ["Sb", "1b", 0, 0, 0.5]], "relaxed_in": "r²SCAN+rVV10", "starting_structure": "a calculated one from the Open Quantum Materials Database"}, "ground_state": {"method": "r²SCAN+rVV10", "program": "dft", "energy_above_hull_meV_per_atom": 2, "magnetic_order": "none"}, "notes_on_the_results": {"notes": ["By Löwdin's projections, Sb's valence shell holds 1.60 s and 4.44 p electrons, of which the p orbital along the axis of Vzz holds 1.55 electrons, and the two across it 1.45 each on average. These counts move charge from anions to cations, so they compare only between sites with like neighbours, and to about 0.03 electron. In our tests an imbalance of under 0.2 electron followed the gradient poorly. In a few test crystals an s electron was worth about −19 mm/s of shift, and a p electron +1."]}, "run_times": {"this_property": ["r²SCAN+rVV10 single point with electric field gradients (9 atoms, 200 k-points): 31 s on 4 vCPUs (Intel Xeon).", "r²SCAN+rVV10 single point (9 atoms, 200 k-points): 30 s on 4 vCPUs (Intel Xeon).", "Together these used 4.1 vCPU-minutes."]}}